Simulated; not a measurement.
{"formula": "BaCaNb4O12", "space_group": "P4/mmm", "property": "phonon spectrum", "method": {"name": "harmonic phonons by finite displacements in r²SCAN", "program": "Our DFT code for the forces and phonopy 4.13 for the interpolation, with our own scripts for the force constants and sums", "known_error": "In our tests of r²SCAN, 11 of 136 crystals with a measured structure had an imaginary mode, and in 7 crystals whose lowest mode was at 20i to 73i cm⁻¹, VASP's lay within 9 cm⁻¹ of it."}, "notes": ["The force constants are from frozen waves at 6 distinct wavevectors, on a superlattice that is at least 11 Å across.", "The LO–TO splitting is from Born charges and ε∞ found by perturbation theory in our DFT code with r²SCAN.", "The zone's boundary is listed only where a wave doubles the cell.", "The dispersion's lines are in the reciprocal axes of the conventional cell, and run from Γ up to the wave that doubles the primitive cell. A point with * is interpolated, which is least sure for the lowest branches, and can make a real mode imaginary. At ζ = 0 the longitudinal modes have their shift for that direction.", "A negative frequency is an imaginary one.", "The remaining notes are on the crystal's structure and ground state.", "The gap in r²SCAN is typically 20 to 30% too narrow, by our tests."], "caution": "Some of these results are doubtful; see the notes after them.", "values": {"has_imaginary_modes": true, "most_imaginary_frequency_cm-1": -198, "most_imaginary_at": "Γ", "highest_frequency_cm-1": 932, "optical_frequencies_at_gamma_cm-1": [-198, -198, -190, -126, -126, -92, -92, -88, -63, 33, 62, 62, 112, 118, 118, 130, 130, 141, 210, 210, 216, 243, 250, 251, 251, 305, 305, 312, 312, 359, 359, 362, 398, 398, 416, 416, 422, 422, 427, 464, 481, 481, 492, 505, 508, 515, 515, 535, 856, 894, 932], "frequencies_at_zone_boundary_cm-1": {"Z": [-169, -169, -140, -140, -46, -28, -28, -18, 67, 67, 92, 92, 97, 97, 113, 117, 129, 129, 187, 190, 190, 207, 228, 230, 231, 243, 243, 247, 276, 276, 345, 345, 353, 353, 396, 396, 414, 414, 418, 418, 433, 435, 459, 497, 497, 505, 505, 511, 515, 518, 795, 895, 905, 926], "M": [-147, -126, -126, -118, -109, -100, -74, -41, 71, 73, 73, 96, 105, 118, 118, 130, 130, 148, 218, 230, 235, 238, 238, 248, 258, 271, 297, 301, 306, 306, 308, 308, 313, 328, 390, 408, 408, 412, 422, 423, 431, 449, 464, 467, 468, 469, 469, 494, 545, 545, 846, 846, 899, 899], "X": [-118, -109, -87, 36, 62, 76, 95, 98, 102, 116, 119, 135, 147, 158, 171, 172, 174, 179, 200, 209, 224, 227, 228, 230, 260, 260, 266, 271, 276, 281, 305, 312, 344, 347, 356, 376, 380, 381, 418, 424, 446, 449, 469, 472, 490, 512, 528, 529, 534, 548, 863, 868, 902, 905], "A": [-115, -103, -93, -78, -65, -38, 24, 24, 101, 104, 104, 143, 148, 179, 198, 198, 198, 206, 206, 211, 223, 234, 244, 254, 256, 266, 290, 290, 305, 305, 309, 309, 324, 324, 357, 366, 368, 377, 434, 444, 445, 453, 461, 462, 473, 480, 506, 506, 555, 555, 864, 864, 891, 891], "R": [-92, -48, 11, 31, 70, 95, 98, 101, 122, 131, 140, 145, 156, 162, 176, 183, 194, 199, 232, 235, 239, 239, 243, 244, 244, 245, 250, 255, 266, 274, 334, 343, 344, 345, 346, 347, 348, 348, 412, 420, 437, 439, 496, 500, 506, 515, 528, 535, 541, 544, 871, 877, 903, 909]}, "dispersion_cm-1": {"(ζ, 0, 0)": {"ζ = 0": [-198, -190, -126, -126, -95, -92, -88, -63, 0, 0, 0, 33, 53, 63, 112, 118, 118, 129, 130, 141, 210, 210, 216, 243, 250, 250, 251, 305, 305, 310, 312, 359, 359, 362, 394, 398, 398, 416, 416, 422, 424, 427, 464, 481, 481, 492, 505, 508, 515, 535, 832, 856, 894, 932], "ζ = 1/4*": [-163, -128, -91, -54, -46, -27, 53, 61, 64, 70, 79, 93, 105, 108, 122, 139, 140, 147, 172, 196, 216, 223, 233, 234, 237, 243, 255, 267, 296, 324, 326, 328, 341, 361, 370, 372, 403, 408, 411, 424, 436, 438, 460, 485, 489, 503, 514, 518, 521, 542, 842, 867, 886, 929], "ζ = 1/2": [-118, -109, -87, 36, 62, 76, 95, 98, 102, 116, 119, 135, 147, 158, 171, 172, 174, 179, 200, 209, 224, 227, 228, 230, 260, 260, 266, 271, 276, 281, 305, 312, 344, 347, 356, 376, 380, 381, 418, 424, 446, 449, 469, 472, 490, 512, 528, 529, 534, 548, 863, 868, 902, 905]}, "(ζ, ζ, 0)": {"ζ = 0": [-198, -190, -126, -126, -95, -92, -88, -63, 0, 0, 0, 33, 53, 63, 112, 118, 118, 129, 130, 141, 210, 210, 216, 243, 250, 250, 251, 305, 305, 310, 312, 359, 359, 362, 394, 398, 398, 416, 416, 422, 424, 427, 464, 481, 481, 492, 505, 508, 515, 535, 832, 856, 894, 932], "ζ = 1/4*": [-151, -142, -95, -91, -79, 42, 61, 62, 76, 86, 109, 114, 121, 132, 132, 140, 163, 191, 200, 206, 215, 230, 232, 239, 246, 251, 254, 258, 283, 300, 307, 313, 343, 354, 364, 370, 410, 411, 417, 431, 443, 447, 461, 466, 487, 488, 507, 530, 530, 531, 854, 874, 877, 922], "ζ = 1/2": [-147, -126, -126, -118, -109, -100, -74, -41, 71, 73, 73, 96, 105, 118, 118, 130, 130, 148, 218, 230, 235, 238, 238, 248, 258, 271, 297, 301, 306, 306, 308, 308, 313, 328, 390, 408, 408, 412, 422, 423, 431, 449, 464, 467, 468, 469, 469, 494, 545, 545, 846, 846, 899, 899]}, "(0, 0, ζ)": {"ζ = 0": [-198, -198, -126, -126, -92, -92, -88, -63, 0, 0, 0, 33, 63, 63, 110, 118, 118, 130, 130, 139, 210, 210, 216, 243, 250, 251, 251, 305, 305, 312, 312, 359, 359, 362, 394, 398, 398, 416, 416, 422, 422, 427, 464, 481, 481, 492, 505, 515, 515, 535, 791, 892, 894, 932], "ζ = 1/4*": [-185, -185, -131, -131, -68, -68, -57, 24, 41, 41, 74, 74, 87, 102, 108, 108, 115, 131, 131, 147, 211, 211, 220, 232, 232, 237, 240, 298, 298, 326, 326, 328, 358, 358, 397, 397, 400, 419, 420, 420, 424, 439, 454, 488, 488, 498, 510, 512, 512, 529, 793, 894, 898, 930], "ζ = 1/2": [-169, -169, -140, -140, -46, -28, -28, -18, 67, 67, 92, 92, 97, 97, 113, 117, 129, 129, 187, 190, 190, 207, 228, 230, 231, 243, 243, 247, 276, 276, 345, 345, 353, 353, 396, 396, 414, 414, 418, 418, 433, 435, 459, 497, 497, 505, 505, 511, 515, 518, 795, 895, 905, 926]}}, "density_of_states": {"bin_width_cm-1": 50, "percent_of_modes": [2, 7, 10, 9, 10, 7, 10, 6, 8, 7, 8, 0, 0, 0, 0, 0, 1, 5, 2], "percent_imaginary": 8.2}, "mean_frequency_cm-1": null, "zero_point_energy_meV_per_atom": null, "vibrational_entropy_J_per_K_mol_atoms": null, "isochoric_heat_capacity_J_per_K_mol_atoms": null}, "structure": {"cell": {"a": 5.607, "c": 7.923}, "sites": [["Ba", "1a", 0, 0, 0], ["Ca", "1d", 0.5, 0.5, 0.5], ["Nb", "4i", 0, 0.5, 0.2533], ["O", "2e", 0, 0.5, 0.5], ["O", "2f", 0, 0.5, 0], ["O", "8r", 0.253, 0.253, 0.2574]], "relaxed_in": "r²SCAN", "starting_structure": "a calculated one from the Materials Project"}, "ground_state": {"method": "r²SCAN", "program": "our DFT code", "energy_above_hull_meV_per_atom": 113, "magnetic_order": "none"}, "notes_on_the_results": {"notes": ["There are imaginary modes at 6 of the 6 wavevectors that were calculated. The lowest calculated mode is 198i cm⁻¹ at Γ. It has 68% of its kinetic energy on O and 27% on Nb, and moves the atoms mostly perpendicular to c. O moves furthest. So the crystal would distort at 0 K, unless zero-point motion prevents it. Heat can make such a structure stable, which harmonic phonons can't show.", "The optical frequencies at Γ are without the shift of the longitudinal modes, which takes none above the highest.", "The sums over the modes don't count as values, since they need every mode to be real. With every imaginary mode, which is 8.2% of all, taken as a real one of the same size, the sums over the zone give a mean frequency of 315 cm⁻¹, a zero-point energy of 58.6 meV per atom, and at 298 K an entropy of 24.0 and a heat capacity of 20.0 J/(K·mol of atoms). The lowest gap in the spectrum runs from 555 to 791 cm⁻¹.", "The remaining notes are on the crystal's structure and ground state.", "The crystal's relaxation began in space group Cmmm with 18 atoms in the primitive cell, and ended within 0.03 Å of the higher symmetry of space group P4/mmm."]}, "run_times": {"this_property": ["Our DFT code, r²SCAN single point (18 atoms, 128 k-points): 38 s on 4 vCPUs (Intel Xeon).", "Our DFT code, r²SCAN single point, 47 runs: from 13 s (18 atoms, 128 k-points) to 1.9 min (36 atoms, 64 k-points) on 16 vCPUs, summing to 34 min.", "Our DFT code, r²SCAN DFPT permittivity and Born charges with their ground state (18 atoms, 72 k-points, further k-points of its own for the field's response): 40 s on 16 vCPUs (Intel Xeon).", "phonopy, phonon spectrum and thermal properties from given force constants (18 atoms): 3 s on 4 vCPUs (AMD EPYC).", "phonopy, phonon density of states from given force constants (18 atoms): 2 s on 4 vCPUs (AMD EPYC).", "phonopy, phonon dispersion from given force constants (18 atoms): 2 s on 4 vCPUs (AMD EPYC).", "Together these used 9.4 vCPU-hours."]}}